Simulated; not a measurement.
{"formula": "Ge", "space_group": "Fd-3m", "property": "point defect", "of": {"defect": "Ca on Ge's site"}, "method": {"name": "DD-RSH-CAM supercell at one k-point, with the atoms relaxed from where r²SCAN left them after a search in PBEsol, and corrected for its size, with r²SCAN's changes of energy in a larger supercell of 128 atoms", "program": "VASP 6.6.1, with our DFT code for the band gap and the permittivities, and pydefect 0.10.1 for the correction", "known_error": "This sort of defect wasn't checked systematically, but donors' levels deeper than 0.1 eV were 0.4 eV from measured ones on average, and anion vacancies' 0.2 eV; those tests had no larger supercell and no relaxation in the hybrid. This method failed a later check on impurities in Ge, which was that check's only host with a gap under 1 eV. It missed 3 of 7 measured levels, and we allowed at most a fifth. With each missed one put at a band edge, it was off by 30% of the gap on average, and a guess of mid-gap by 38%. That leaves out 23 more, which it hadn't settled or hadn't been run for."}, "notes": ["Charges from 0 to −2 were calculated, in a supercell of 54 atoms whose images lie 12.0 Å apart. There, at one mean-value k-point, away from Γ, VASP relaxed eleven defect structures with PBEsol, and then, with r²SCAN, the best at each charge that the defect held. A relaxation stops, often at its first step in the second functional, once it is predicted to gain under 4 meV more in the first or 8 meV in the second, and that gain is counted. One that runs out of steps may have up to 50 meV left. The size correction (after Kumagai and Oba) uses a static permittivity of 17.5. Across a direct gap of only 0.37 eV that permittivity may be too large, and so the correction too small."], "caution": "Some of these results are doubtful; see the notes after them.", "structure": {"origin_choice": 2, "cell": {"a": 5.673}, "sites": [["Ge", "8a", 0.125, 0.125, 0.125]], "relaxed_in": "r²SCAN", "starting_structure": "a measured one from the Crystallography Open Database"}, "values": {"host_band_gap_eV": 0.69}, "ground_state": {"method": "r²SCAN", "program": "our DFT code", "energy_above_hull_meV_per_atom": 0, "magnetic_order": "none"}, "notes_on_the_results": {"notes": ["VASP then relaxed the perfect cell and three of the defect's structures in DD-RSH-CAM, on the same lattice. The perfect cell's atoms hardly moved. The valence-band top is the perfect cell's highest level, moved by r²SCAN's step from its k-point to the true top, and the gap of 0.7 eV is DD-RSH-CAM's by our DFT code. DD-RSH-CAM's share of exact exchange falls from 100% at short range to 6% at long range, which is the inverse of the crystal's electronic permittivity, and is half way between at 0.4 Å.", "A carrier is widely spread in the hybrid. In so small a cell its exchange with itself and the size correction then make its level too deep, so that isn't settled.", "With r²SCAN, VASP also relaxed the states that are stable or nearly so in a larger supercell, of 128 atoms whose images lie 16.0 Å apart, and corrected them likewise. That changed their energies by +0.49 eV at 0, +0.26 eV at −1 and +0.19 eV at −2. DD-RSH-CAM wasn't run in that cell, and its energies at those charges are given the same changes. A still larger cell might move a level by up to as much again, either way.", "As the Fermi level rises through the gap, the defect's charge seems to go from 0 to −1. (0/−1) isn't settled, and came out 0.32 eV above the valence-band top and 0.37 eV below the conduction-band bottom. No positive state was found to be stable in the gap.", "Counting from the valence-band top, the study from r²SCAN's energies, in HSE06's gap of 0.8 eV, has (0/−1) at 0.40 eV; (−1/−2) at 0.73 eV. That puts (0/−1) 0.36 eV and (−1/−2) 0.03 eV below HSE06's conduction-band bottom.", "At a charge of −1, with one unpaired electron, it has 6 Ge at 2.80 to 3.18 Å, where Ge had 4 Ge at 2.46 Å, and lies 1.2 Å off the site, and one Ge atom has moved 1.5 Å away from the defect's site. At a charge of 0, it has 6 Ge at 2.74 to 3.25 Å, where Ge had 4 Ge at 2.46 Å, and lies 1.3 Å off the site, and one Ge atom has moved 1.2 Å away from the defect's site.", "At a charge of −2 it can rearrange, but the best such structure that was found misses being stable by 0.32 eV where it comes nearest: it has 9 Ge at 2.69 to 3.14 Å, where Ge had 4 Ge at 2.46 Å (of which 1 Ge is now 3.43 Å away), and lies 1.9 Å off the site, and one Ge atom has moved 0.9 Å towards the defect's site.", "The defect's own relaxation in DD-RSH-CAM gained 0.01 eV at 0, 0.01 eV at −1 and 0.03 eV at −2. At a charge of −1 a carrier has a wide orbital, which in so small a cell gains up to 0.10 eV too much by exchange with itself, so it may be bound that much less.", "The following capture's numbers are only for information, and aren't settled, since its level isn't. At a charge of 0 the defect can capture an electron from the conduction-band bottom, which frees 0.37 eV. The atoms then move, by 6.7 amu^½ Å in mass-weighted distance, and give 0.28 eV to phonons, so the emission peaks at 0.09 eV. By the forces that set off that motion, the phonons' mean energy is 15 meV, and so the Huang–Rhys factor is 19. That makes the band 0.15 eV wide at half its height in the cold, and 0.29 eV at 300 K. The two states' parabolas cross 0.01 eV up, which is the classical barrier to capture without light. Any error in DD-RSH-CAM's gap passes into these energies.", "No run was made at a positive charge, since the search stops where PBEsol shows no level of the defect's own for more holes, so such a state isn't ruled out.", "At a charge of 0 the larger supercell changed the energy by far more than is usual, so the two cells may have relaxed to different structures, and the energies and levels there are less sure. Only the nearest neighbours are listed, so longer bonds may be left out.", "This defect has settled charges or levels only in r²SCAN, so no other functional confirms them.", "Across a series of dopants on Ge's site in this crystal, r²SCAN, HSE06 and DD-RSH-CAM mostly agree on the trend of the levels that all three give as values. Among 17 dopants, 51 pairs of those levels have the same charges and lie at least 5% of the gap apart in some functional, and all three put 48 of these pairs in the same order. That leaves out any level that one of them doesn't settle, on which they may agree less. On whether a dopant can turn positive, negative, both or neither anywhere in the gap, they agree for 21 of the 24 whose stable charges all three give.", "The remaining notes are on the crystal's structure and ground state.", "In r²SCAN, a gap as narrow as this crystal's is often half the real one, or less."]}, "run_times": {"this_property": ["Our DFT code, r²SCAN DFPT permittivity and Born charges with their ground state (2 atoms, 9×9×9 k-mesh, further k-points of its own for the field's response): 17 s on 4 vCPUs (Intel Xeon).", "Our DFT code, RPA@r²SCAN dielectric matrix at one q-point with its ground state (2 atoms, 2×2×2 k-mesh, 410 empty bands, 150 eV screening cutoff): 4 s on 4 vCPUs (Intel Xeon).", "Our DFT code, DD-RSH-CAM single point (2 atoms, 7×7×7 k-mesh): 5 s on 16 vCPUs (AMD EPYC).", "Our DFT code, DD-RSH-CAM's screened stand-in single point with band energies (2 atoms, 7×7×7 k-mesh, bands at 3 k-points): 13 s on 16 vCPUs (AMD EPYC).", "Our DFT code, r²SCAN single point (2 atoms, 6×6×6 k-mesh): 4 s on 4 vCPUs (Intel Xeon).", "Our DFT code, HSE06 single point with band energies (2 atoms, 7×7×7 k-mesh, bands at 3 k-points): 10 s on 16 vCPUs (AMD EPYC).", "Our DFT code, r²SCAN single point with band energies (2 atoms, 7×7×7 k-mesh, bands at 4 k-points): 5 s on 4 vCPUs (Intel Xeon).", "Our DFT code, r²SCAN DFPT Γ-point phonons, permittivity and Born charges with their ground state (2 atoms, 9×9×9 k-mesh, further k-points of its own for the field's response): 20 s on 4 vCPUs (Intel Xeon).", "pydefect, finite-size charge corrections, 15 runs: 1 to 2 s each on 4 vCPUs, summing to 27 s.", "Its runs, timed or not, include those on the perfect crystal, and the semilocal search for the defect's structures."]}}